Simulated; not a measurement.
{"title": "A matched pair for the selective deposition of HfO₂: HfCp(NMe₂)₃, with IMe as the inhibitor, on W(110) and on SiO₂", "precursor": "HfCp(NMe₂)₃ [(cyclopentadienyl)tris(dimethylamido)hafnium]", "inhibitor": "IMe [1,3-dimethylimidazol-2-ylidene]", "co-reactant": "H₂O [water]", "series": ["Selective deposition: HfCp(NMe₂)₃ [(cyclopentadienyl)tris(dimethylamido)hafnium], after each inhibitor, on two surfaces. The first is bare W(110), and the second is amorphous SiO₂ with 4.1 OH per nm²"], "method": "Plane-wave PAW DFT, on periodic slabs. Learned potentials quenched any glass and proposed the poses and paths, and r²SCAN+rVV10 refined the lowest, so it gives the structures, bond lengths and charges. The other functionals' energies are single points on those structures, with hybrids only where the slab has a gap. A lower pose or path may exist, and only a few sorts of first reaction were searched. On a layer those were up to three sorts at what is left of the surface, and one attack on the inhibitor.", "known_errors": "Such calculations failed our test of whether they predict a measured selectivity. A kinetic rule, which we fixed beforehand, turned their energies into a call of growth on one surface, on the other, or with no selectivity. It was right for 22 of 50 published cases (44%), where always saying “no selectivity” is right for 25. Of the 25 selective cases it got 6 and had 3 backwards, and it called 9 of the other 25 selective. Where all the functionals agreed it was right for 19 of 38. On 24 further cases it got 11, as does that same guess. This tests the slabs, the energies and that rule together, and says nothing of any one energy's accuracy. The simpler comparisons of rates that are given here weren't tested themselves, and neither they nor the methods' agreement should be read as a forecast of whether or where a film grows. Each surface is one small, ideal patch, which is taken to stay as it is. A rate is that of the most reactive site that was found, however scarce, so a face with few such sites can seem as reactive as one with many. Steps, grain boundaries, dirt, later reactions, the precursor's decomposition in the gas and the growth of nuclei are left out, so a ratio of first steps' rates isn't a film's selectivity. This method's transition states missed our check against measurements: r²SCAN+rVV10 put 18 of 19, mostly of small molecules on silicon and metals, lower against the gas than experiments do, and was off by 0.38 eV on average (76% of their mean size, or 3.7 decades in a rate at 250 °C), and rev-vdW-DF2 by 0.30 eV (59%). A second check judged r²SCAN+rVV10's mean errors by pass marks that we fixed beforehand. Its measurements are mostly of small molecules, and its desorptions mostly of weakly bound ones, near 200 K. The 55 free-energy barriers to desorption from metals were 22% off, mostly too high, which passes, but is no better than guessing one value for all (rev-vdW-DF2 was 30% off, mostly too low, and misses). Without Au and Ag r²SCAN+rVV10's error is 32%, which would miss. The 31 on bare oxides and graphite were 18% off, which passes (rev-vdW-DF2 was 29% off, and misses). The 20 prefactors of desorption were 1.5 decades off, mostly too high, which only just passes, but is no better than guessing one value for all. The 16 free-energy barriers to a first reaction on metals were 26% off, mostly too low, which misses (rev-vdW-DF2 was 26% off, mostly too low, and misses). The 14 free-energy barriers to a layer's decomposition on metals were 51% off, mostly too high, which misses, and is no better than guessing one value for all (rev-vdW-DF2 was 50% off, and misses). The worst was four times too high, in a perfect layer that left its fragments no free site, and 3 more layers gave no value. The 10 chances that a precursor reacts at a collision were 4.2 decades off, too high in 8, which misses, and is no better than guessing one value for all (rev-vdW-DF2 was 4.0 decades off, too high in 8, and misses). About half of those references are our estimates from the dose that saturates a face, whereas the calculation is for its best site. The 12 chances that H₂ or CH₄ reacts at a collision with a metal were 1.6 decades off, too high in 12, which passes (rev-vdW-DF2 was 1.0 decades off, too high in 10, and passes). The 43 full layers' densities were 27% off, which misses. On metals the outcome was right for 42 of 43 molecules that react on heating, and 18 of 27 that leave whole, which misses. Another 5 of its slowest cases hadn't ended. No rate was checked for a precursor of Mo, Ru or Hf, on a native oxide, or for any precursor on a layer. The SiO₂ slab isn't in its lowest form. The values here count from the slab as it was prepared, unless they say otherwise.", "definitions": "Energies are electronic ones, in eV, with no zero-point term. A binding energy, a top and a reaction energy count from the surface and the molecule apart, and are negative where they lie lower. A reaction's top is its highest saddle, or what stands in for one, and its products may lie higher still. Its barrier is that top above the whole molecule's bound state, as it's given. No barrier was searched between that state and the gas or a path's start, so the desorption barrier is taken as the binding's size. A reaction's values are those of the site where its path was followed, and its product may lie lower at another. A table of the fastest reaction's rates takes each method's own fastest at each temperature. But on a layer each reaction's way in from the gas was followed too, and gives the top where it's the harder step. A layer's loss counts from the intact layer, with any co-reactant apart. It's that of one of the better-held molecules, so a weaker one may go sooner, and the last ones later. A method that has no value for it is given r²SCAN+rVV10's in the fates. Those and the uptakes are a freshly dosed layer's, before any co-reactant. A star marks what is bound to the surface, and ·H a molecule or ligand that has taken up a hydrogen.", "rates": {"about": "Rates are by transition-state theory, from each named method's energies on r²SCAN+rVV10's structures, with a value for each temperature. The spread is the range of the methods' logarithms. rev-vdW-DF2 and optB88-vdW are close kin, so their agreement shows little. Gases are ideal, with their translation, rigid rotation, symmetry number and spin. Calculated vibrations are r²SCAN+rVV10's harmonic ones, of the whole molecule and of the surface's light atoms that it engages. A small imaginary one counts as real, and any under 50 cm⁻¹ is raised to that. Estimated vibrations come from a rule of ours, which turns a gas's rigid motions into soft vibrations and is fitted to calculated ones, so their prefactors are only typical ones. On 919 calculated states, most of them outside that fit, it misses the free energy's thermal part by 12% on average (about 13-fold in a rate at 280 °C), and by far more with bulky ligands, so it's shifted to match a like calculated state where there is one. For a bulky precursor that is bonded or reacting on an insulator's layer, that shift instead comes from fits of ours to how tightly its structure is held, made on about 4,000 calculated states. With each face left out in turn, they miss those states' thermal part by 5% on average (about threefold in a rate at 250 °C). They're less sure in the most crowded states, and at a top that is no saddle. On a conductor's layer the same fits are used, and are less sure, since they were made on insulators. They're corrected there by half of their mean miss on the clean face, for that precursor or else for others. Every site is taken to cover 0.2 nm², to match the calculated one, to ignore its neighbours and to trap each molecule that strikes it while it's empty. Desorption follows from that by detailed balance. “At once” marks a constant over kT/h, about 10¹³ s⁻¹, where this theory fails and no spread is given. A reaction's rate is how fast an unreacted site is converted for good, if that were its only reaction. A product can fall back until its by-product leaves, or until a further step uses it up, which is assumed to take a second. Only the time that a site spends unreacted is counted, so a rate can exceed that step's. A layer's group that leaves as a molecule counts as lost only once it's in the gas. An H atom that splits off an arriving molecule on a metal is assumed not to return. The rate includes the wait for a molecule, so it can't exceed the collisions, and methods that all reach that limit may still differ on the barrier. Tunnelling, other conformers and a weakly bound molecule's free gliding are left out, so the spread isn't the whole error. These are single steps on an ideal face, and not rates of growth.", "celsius": [150, 250, 350], "pressures_Pa": {"precursor": 10, "inhibitor": 100, "co-reactant": 100}}, "surfaces": {"W(110)": {"is": "bare W(110)", "work_function_eV": {"r²SCAN+rVV10": 4.99}}, "SiO₂": {"is": "amorphous SiO₂ with 4.1 OH per nm²", "note": "This is one patch of 1.5 nm² of one glass, whose sites differ from each other and from other patches'. It has strained small rings, and hollows about 5 Å deep.", "slab's_band_edges_from_the_vacuum_eV": {"r²SCAN+rVV10": {"highest_filled": -8.15, "lowest_empty": -1.93}, "HSE06-D3(BJ)": {"highest_filled": -9.09, "lowest_empty": -1.75}}}}, "precursor_on_the_clean_surfaces": {"W(110)": {"cell": "1.13 nm², 64 atoms before the gas, 3×3 k-points and 510 eV", "doubts": ["Some of these results are doubtful; see the notes after them."], "whole_molecule": {"held_by": "3 bonds between its Hf and the face's W, 7 bonds between its C and the face's W and 2 bonds between its N and the face's W", "shortest_distances_Å": {"its Hf to the face's W": 2.91, "its C to the face's W": 2.22, "its N to the face's W": 2.3}, "its_most_stretched_bond": "Hf–C, by 90%", "bader_charge_of_the_bound_molecule_e": -1.34, "binding_energy_eV": {"r²SCAN+rVV10": -4.46, "rev-vdW-DF2": -3.85, "optB88-vdW": -3.6, "spread": "0.86 eV (19%)"}, "vibrations": "calculated", "desorption": {"log10_prefactor_per_second_at_250_C": 22.3, "log10_rate_constant_per_second": {"r²SCAN+rVV10": [-31.5, -21.2, -14.2], "rev-vdW-DF2": [-24.2, -15.3, -9.3], "optB88-vdW": [-21.2, -12.9, -7.2], "spread": [10.3, 8.3, 7.0]}}}, "fastest_reaction_by_r²SCAN+rVV10_at_250_C": {"equation": "HfCp(NMe₂)₃ → C₁₁H₂₂HfN₃* + H*, by C–H scission", "doubts": ["Its top is the highest structure on the lowest way through all that DFT's search calculated, and may be no true saddle.", "Some of these results are doubtful; see the notes after them."], "sort": "scission of one of its C–H bonds", "lengths_at_its_top_Å": {"C–H, parting": 1.48}, "bader_charge_of_the_gas's_atoms_at_its_end_e": -2.16, "barrier_eV": {"r²SCAN+rVV10": 0.51, "rev-vdW-DF2": 0.52, "optB88-vdW": 0.62, "spread": "0.11 eV (22%)"}, "vibrations": "calculated", "log10_prefactor_per_second_at_250_C": 12.9, "notes_on_the_results": {"doubts": ["An approximate top stands in for its transition state, so its rate is rough.", "On its path the molecule comes near its periodic image, so the values include that contact."]}}, "log10_rate_of_the_fastest_reaction_per_site_per_second": {"r²SCAN+rVV10": [4.1, 4.1, 4.0], "rev-vdW-DF2": [4.1, 4.1, 4.0], "optB88-vdW": [4.1, 4.1, 4.0], "spread": [0.0, 0.0, 0.0]}, "other_reactions": [{"equation": "HfCp(NMe₂)₃ → Hf(C₅H₅)(NMe₂)₂* + NMe₂*", "doubts": ["Some of these results are doubtful; see the notes after them."], "notes_on_the_results": {"doubts": ["On its path the molecule comes near its periodic image, so the values include that contact.", "Its reaction energy is that of a lower form of the product, to which no way was calculated."]}}, {"equation": "HfCp(NMe₂)₃ → Hf(NMe₂)₃* + C₅H₅*", "no_result": "DFT followed it, but its top, its product or its rate was unsound, so its values are left out. As calculated it wasn't clearly faster than those that are given, though it might be."}], "notes_on_the_results": {"doubts": ["The bound molecule comes within 2.2 Å of its periodic image, so its energy includes that contact.", "The bound molecule has a bond far longer than in the gas (Hf–C, by 90%), so it's only loosely called whole. Its binding, and the barriers that count from it, are those of a molecule that has already opened or partly come apart."]}}, "SiO₂": {"cell": "1.45 nm², 101 atoms before the gas, 1×1 k-points and 540 eV", "doubts": ["Some of these results are doubtful; see the notes after them."], "whole_molecule": {"held_by": "1 hydrogen bond between its N and the face's H", "shortest_distances_Å": {"its N to the face's H": 1.6}, "its_most_stretched_bond": "Hf–N, by 5%", "bader_charge_of_the_bound_molecule_e": 0.15, "binding_energy_eV": {"r²SCAN+rVV10": -1.3, "rev-vdW-DF2": -1.15, "optB88-vdW": -1.51, "HSE06-D3(BJ)": -1.37, "ωB97M-V": -1.32, "spread": "0.36 eV (28%)"}, "vibrations": "calculated", "desorption": {"log10_prefactor_per_second_at_250_C": 20.6, "log10_rate_constant_per_second": {"r²SCAN+rVV10": [6.2, 9.0, 10.9], "rev-vdW-DF2": [8.0, 10.4, 12.0], "optB88-vdW": [3.7, 6.9, 9.1], "HSE06-D3(BJ)": [5.4, 8.3, 10.3], "ωB97M-V": [6.0, 8.8, 10.7], "spread": [4.3, 3.5, 2.9]}}}, "fastest_reaction_by_r²SCAN+rVV10_at_250_C": {"equation": "O–H* + HfCp(NMe₂)₃ → O–Hf(C₅H₅)(NMe₂)₂* + HNMe₂", "sort": "exchange of its NMe₂ with the face's O–H", "lengths_at_its_top_Å": {"O–H, parting": 1.85, "H–N, forming": 1.02, "Hf–O, forming": 2.92}, "barrier_eV": "Its top lies below the bound state that is given.", "reaction_energy_with_the_by_product_in_the_gas_eV": {"r²SCAN+rVV10": -1.74, "rev-vdW-DF2": -1.66, "optB88-vdW": -1.95, "HSE06-D3(BJ)": -1.9, "ωB97M-V": -1.85, "spread": "0.29 eV (17%)"}, "desorption_barrier_of_the_by_product_eV": {"r²SCAN+rVV10": 0.58, "rev-vdW-DF2": 0.46, "optB88-vdW": 0.57, "HSE06-D3(BJ)": 0.44, "ωB97M-V": 0.62, "spread": "0.18 eV (31%)"}, "vibrations": "calculated"}, "log10_rate_of_the_fastest_reaction_per_site_per_second": {"r²SCAN+rVV10": [4.1, 4.1, 4.0], "rev-vdW-DF2": [4.1, 4.1, 4.0], "optB88-vdW": [4.1, 4.1, 4.0], "HSE06-D3(BJ)": [4.1, 4.1, 4.0], "ωB97M-V": [4.1, 4.1, 4.0], "spread": [0.0, 0.0, 0.0]}, "other_reactions": [{"equation": "O–H* + HfCp(NMe₂)₃ → O–Hf(NMe₂)₃* + CpH", "doubts": ["Some of these results are doubtful; see the notes after them."], "r²SCAN+rVV10": {"reaction_energy_with_the_by_product_in_the_gas_eV": -0.67}, "notes_on_the_results": {"doubts": ["Another proposed path, which might be lower, came to nothing in DFT."]}}], "notes_on_the_results": {"doubts": ["One of its paths starts from a minimum at about -1.8 eV in r²SCAN+rVV10, which lies below the bound molecule but wasn't counted as whole. A molecule that settles there is held more firmly, and may face higher barriers, than is given."]}}}, "inhibitor_on_the_clean_surfaces": {"W(110)": {"cell": "1.13 nm², 64 atoms before the gas, 3×3 k-points and 510 eV", "whole_molecule": {"held_by": "7 bonds between its C and the face's W and 2 bonds between its N and the face's W", "shortest_distances_Å": {"its C to the face's W": 2.11, "its N to the face's W": 2.1}, "its_most_stretched_bond": "C–C, by 8%", "bader_charge_of_the_bound_molecule_e": -1.21, "binding_energy_eV": {"r²SCAN+rVV10": -4.1, "rev-vdW-DF2": -3.63, "optB88-vdW": -3.43, "spread": "0.67 eV (16%)"}, "vibrations": "calculated", "desorption": {"log10_prefactor_per_second_at_250_C": 19.4, "log10_rate_constant_per_second": {"r²SCAN+rVV10": [-29.2, -19.9, -13.6], "rev-vdW-DF2": [-23.5, -15.3, -9.8], "optB88-vdW": [-21.2, -13.4, -8.2], "spread": [8.0, 6.5, 5.4]}}}, "fastest_reaction_by_r²SCAN+rVV10_at_250_C": {"equation": "IMe → C₅H₇N₂* + H*, by C–H scission", "doubts": ["Some of these results are doubtful; see the notes after them."], "sort": "scission of one of its C–H bonds", "lengths_at_its_top_Å": {"C–H, parting": 1.48}, "bader_charge_of_the_gas's_atoms_at_its_end_e": -2.01, "barrier_eV": {"r²SCAN+rVV10": 1.07, "rev-vdW-DF2": 1.02, "optB88-vdW": 1.1, "spread": "0.08 eV (7%)"}, "top_eV": {"r²SCAN+rVV10": -3.04, "rev-vdW-DF2": -2.61, "optB88-vdW": -2.34, "spread": "0.70 eV (23%)"}, "reaction_energy_eV": {"r²SCAN+rVV10": -4.5, "rev-vdW-DF2": -3.88, "optB88-vdW": -3.58, "spread": "0.92 eV (20%)"}, "vibrations": "calculated", "log10_prefactor_per_second_at_250_C": 12.6, "notes_on_the_results": {"doubts": ["Its reaction energy is that of a lower form of the product, to which no way was calculated."]}}, "log10_rate_of_the_fastest_reaction_per_site_per_second": {"r²SCAN+rVV10": [1.8, 3.9, 5.0], "rev-vdW-DF2": [2.4, 4.3, 5.2], "optB88-vdW": [1.5, 3.6, 4.9], "spread": [0.9, 0.7, 0.3]}}, "SiO₂": {"cell": "1.45 nm², 101 atoms before the gas, 1×1 k-points and 540 eV", "whole_molecule": "No adsorbed state in which it stays whole is given.", "fastest_reaction_by_r²SCAN+rVV10_at_250_C": {"equation": "O–H* + IMe → O* and (IMe·H)*", "doubts": ["Some of these results are doubtful; see the notes after them."], "sort": "protonation of its carbene by the face's O–H", "bader_charge_of_the_gas's_atoms_at_its_end_e": 0.66, "reaction_energy_eV": {"r²SCAN+rVV10": -2.14, "rev-vdW-DF2": -2.17, "optB88-vdW": -2.38, "HSE06-D3(BJ)": -2.19, "ωB97M-V": -2.01, "spread": "0.37 eV (17%)"}, "vibrations": "calculated", "notes_on_the_results": {"doubts": ["No barrier was found on the path to its product, so its rate is an upper limit."]}}, "log10_rate_of_the_fastest_reaction_per_site_per_second": {"r²SCAN+rVV10": [5.4, 5.4, 3.9], "rev-vdW-DF2": [5.4, 5.4, 4.2], "optB88-vdW": [5.4, 5.4, 5.2], "HSE06-D3(BJ)": [5.4, 5.4, 4.3], "ωB97M-V": [5.4, 5.2, 2.8], "spread": [0.0, 0.2, 2.4]}, "notes_on_the_results": {"doubts": ["No bound state of the whole molecule was found, as the poses that DFT relaxed reacted."]}}}, "inhibitor_layers": {"W(110)": {"form": "a layer of C₅H₇N₂ from IMe, held by C–W bonds (IMe → C₅H₇N₂* + ½ H₂)", "molecules_in_the_cell": 5, "molecules_per_nm2": 3.4, "height_Å": 5.3, "bonds_to_the_face": {"C–W": {"for_each_molecule": 2.8, "mean_Å": 2.29}}, "share_of_the_face_hidden_from_above": 0.92, "widest_opening_from_above_Å": 1.5, "widest_opening_with_one_missing_Å": 4.3, "energy_of_adding_the_first_eV": {"r²SCAN+rVV10": -3.41, "rev-vdW-DF2": -3.02, "optB88-vdW": -2.8, "spread": "0.61 eV (18%)"}, "loss_by_H₂O": {"equation": "C₅H₇N₂* + H₂O → IMe + OH*", "doubts": ["Some of these results are doubtful; see the notes after them."], "top_eV": {"rev-vdW-DF2": 0.23, "optB88-vdW": 0.17}, "note": "In r²SCAN+rVV10 its top is crossed far faster than this, and the rate is set by the escape of what leaves.", "reaction_energy_with_the_by_product_adsorbed_eV": {"r²SCAN+rVV10": -0.61, "rev-vdW-DF2": -0.55, "optB88-vdW": -0.69, "spread": "0.14 eV (23%)"}, "reaction_energy_with_the_by_product_in_the_gas_eV": {"r²SCAN+rVV10": 1.13, "rev-vdW-DF2": 0.97, "optB88-vdW": 0.95, "spread": "0.18 eV (16%)"}, "the_same_with_the_product_settled_to_a_lower_form_which_the_rates_do_not_use_eV": {"r²SCAN+rVV10": 0.85, "rev-vdW-DF2": 0.71, "optB88-vdW": 0.73, "spread": "0.14 eV (16%)"}, "vibrations": "calculated", "notes_on_the_results": {"doubts": ["The layer is crowded, in that its weakest molecule gains 1.5 eV less than a lone one in r²SCAN+rVV10. Any one molecule's loss can relieve that, so a fast loss may only thin the layer."]}}}, "SiO₂": {"form": "a layer of C₅H₉N₂ from IMe, in place of some of the face's H (IMe + H* → C₅H₉N₂*)", "doubts": ["Some of these results are doubtful; see the notes after them."], "molecules_in_the_cell": 1, "molecules_per_nm2": 0.7, "height_Å": 2.6, "share_of_the_face_hidden_from_above": 0.25, "widest_opening_from_above_Å": 9.8, "face's_protons_left_in_the_cell": {"O–H": 5}, "energy_of_adding_the_first_eV": {"r²SCAN+rVV10": -2.24, "rev-vdW-DF2": -2.24, "optB88-vdW": -2.5, "HSE06-D3(BJ)": -2.26, "ωB97M-V": -2.17, "spread": "0.33 eV (15%)"}, "notes_on_the_results": {"doubts": ["The layer that we call full hides 25% of the face, not counting the face's own groups, and has an opening 9.8 Å wide. One more molecule can be added, and only our criterion on its energy stops the layer there."]}}}, "precursor_on_a_full_layer": {"W(110)": {"cell": "1.48 nm², with 154 atoms in the slab and its layer, 2×2 k-points and a cutoff of 510 eV", "not_searched": ["No attack on the inhibitor was searched, since none of the usual sorts suits it and this precursor.", "The clean face's reaction HfCp(NMe₂)₃ → Hf(NMe₂)₃* + C₅H₅* wasn't searched here."], "whole_molecule": {"held_by": "no bond or hydrogen bond, going by distances", "shortest_distances_Å": {"its Hf to an inhibitor's H": 3.17}, "height_of_its_Hf_above_the_undisturbed_layer's_highest_heavy_atom_Å": 3.0, "bader_charge_of_the_bound_molecule_e": 0.0, "binding_energy_eV": {"r²SCAN+rVV10": -0.84, "rev-vdW-DF2": -0.71, "optB88-vdW": -1.01, "spread": "0.30 eV (36%)"}, "vibrations": "estimated", "desorption": {"log10_prefactor_per_second_at_250_C": 19.1, "log10_rate_constant_per_second": {"r²SCAN+rVV10": [10.5, 12.1, "at once"], "rev-vdW-DF2": [12.0, "at once", "at once"], "optB88-vdW": [8.4, 10.5, 11.9], "spread": [3.6, null, null]}}}, "fastest_reaction_by_r²SCAN+rVV10_at_250_C": {"equation": "HfCp(NMe₂)₃ → C₁₁H₂₂HfN₃* + H*, by C–H scission", "doubts": ["Some of these results are doubtful; see the notes after them."], "sort": "scission of one of its C–H bonds", "lengths_at_its_top_Å": {"C–H, parting": 1.69}, "barrier_eV": {"r²SCAN+rVV10": 1.9, "rev-vdW-DF2": 2.0, "optB88-vdW": 1.96, "spread": "0.10 eV (5%)"}, "top_eV": {"r²SCAN+rVV10": 1.06, "rev-vdW-DF2": 1.29, "optB88-vdW": 0.96, "spread": "0.33 eV (31%)"}, "reaction_energy_eV": {"r²SCAN+rVV10": 0.07, "rev-vdW-DF2": 0.19, "optB88-vdW": -0.06, "spread": "0.25 eV"}, "vibrations": "estimated", "log10_prefactor_per_second_at_250_C": 10.7, "notes_on_the_results": {"doubts": ["By r²SCAN+rVV10 at 250 °C its H could return within a second, so its rate holds only if that H is carried off.", "Its saddle wasn't followed down to the reactants and the products.", "Its product has a HfC₁₁H₂₂N₃ with no bond to the face or the layer. Whether that would stay wasn't calculated."]}}, "log10_rate_of_the_fastest_reaction_per_site_per_second": {"r²SCAN+rVV10": [-15.7, -13.6, -12.1], "rev-vdW-DF2": [-18.4, -15.8, -14.0], "optB88-vdW": [-14.4, -12.6, -11.3], "spread": [4.0, 3.2, 2.7]}}, "SiO₂": {"note": "These take the layer as given, though r²SCAN+rVV10 doesn't show it to stay at 350 °C.", "cell": "1.45 nm², with 116 atoms in the slab and its layer, 1×1 k-points and a cutoff of 540 eV", "not_searched": ["No attack on the inhibitor was searched, since none of the usual sorts suits it and this precursor.", "The clean face's reaction O–H* + HfCp(NMe₂)₃ → O–Hf(NMe₂)₃* + CpH wasn't searched here."], "whole_molecule": {"held_by": "bonding of its Hf to the face's O", "shortest_distances_Å": {"its Hf to the face's O": 2.39}, "height_of_its_Hf_above_the_undisturbed_layer's_highest_heavy_atom_Å": 1.0, "bader_charge_of_the_bound_molecule_e": -0.02, "binding_energy_eV": {"r²SCAN+rVV10": -0.76, "rev-vdW-DF2": -0.54, "optB88-vdW": -0.89, "HSE06-D3(BJ)": -0.67, "ωB97M-V": -0.86, "spread": "0.35 eV (46%)"}, "vibrations": "estimated", "desorption": {"log10_rate_constant_per_second": {"r²SCAN+rVV10": ["at once", "at once", "at once"], "rev-vdW-DF2": ["at once", "at once", "at once"], "optB88-vdW": [11.7, "at once", "at once"], "HSE06-D3(BJ)": ["at once", "at once", "at once"], "ωB97M-V": [12.0, "at once", "at once"]}}}, "log10_rate_of_the_fastest_reaction_per_site_per_second": {"r²SCAN+rVV10": [4.1, 4.1, 4.0], "rev-vdW-DF2": [4.1, 4.0, 3.6], "optB88-vdW": [4.1, 4.1, 4.0], "HSE06-D3(BJ)": [4.1, 4.1, 4.0], "ωB97M-V": [4.1, 4.1, 4.0], "spread": [0.0, 0.1, 0.4]}}}, "precursor_on_a_layer_with_one_molecule_missing": {"W(110)": {"cell": "1.48 nm², with 140 atoms in the slab and its layer, 2×2 k-points and a cutoff of 510 eV", "not_searched": ["No further reaction was searched, since in the learned potential the precursor reacts freely with the face itself."], "whole_molecule": {"held_by": "no bond or hydrogen bond, going by distances", "shortest_distances_Å": {"its H to the face's W": 2.8}, "height_of_its_Hf_above_the_undisturbed_layer's_highest_heavy_atom_Å": 1.3, "bader_charge_of_the_bound_molecule_e": -0.07, "binding_energy_eV": {"r²SCAN+rVV10": -1.02, "rev-vdW-DF2": -0.82, "optB88-vdW": -1.17, "spread": "0.35 eV (34%)"}, "vibrations": "estimated", "desorption": {"log10_prefactor_per_second_at_250_C": 19.1, "log10_rate_constant_per_second": {"r²SCAN+rVV10": [8.3, 10.4, 11.8], "rev-vdW-DF2": [10.7, 12.3, "at once"], "optB88-vdW": [6.5, 9.0, 10.6], "spread": [4.2, 3.3, null]}}}, "fastest_reaction_by_r²SCAN+rVV10_at_250_C": {"equation": "HfCp(NMe₂)₃ → C₁₁H₂₂HfN₃* + H*, by C–H scission", "doubts": ["Some of these results are doubtful; see the notes after them."], "sort": "scission of one of its C–H bonds", "lengths_at_its_top_Å": {"C–H, parting": 1.49}, "barrier_eV": {"r²SCAN+rVV10": 0.21, "rev-vdW-DF2": 0.42, "optB88-vdW": 0.63, "spread": "0.42 eV (200%)"}, "top_eV": {"r²SCAN+rVV10": -0.81, "rev-vdW-DF2": -0.4, "optB88-vdW": -0.54, "spread": "0.41 eV (51%)"}, "reaction_energy_eV": {"r²SCAN+rVV10": -1.91, "rev-vdW-DF2": -1.41, "optB88-vdW": -1.58, "spread": "0.50 eV (26%)"}, "vibrations": "estimated", "log10_prefactor_per_second_at_250_C": 10.9, "notes_on_the_results": {"doubts": ["By r²SCAN+rVV10 at 250 °C its H could return within a second, so its rate holds only if that H is carried off."]}}, "log10_rate_of_the_fastest_reaction_per_site_per_second": {"r²SCAN+rVV10": [4.1, 4.0, 3.2], "rev-vdW-DF2": [1.9, 0.7, -0.1], "optB88-vdW": [3.5, 2.1, 1.1], "spread": [2.2, 3.3, 3.3]}}, "SiO₂": "The cell holds one molecule, so this is the clean surface."}, "comparison": {"about": "These are calculated steps on ideal slabs, and no forecast of whether or where a film grows, even where the methods agree. A rule that we built on such steps called 22 of 50 published cases of selective deposition rightly (44%), where always saying “no selectivity” gets 25. What follows comes from the same states as the rates above. The precursor's uptake is how often an empty site gains it for at least a second. Where the bound molecule stays that long, every collision is assumed to count, less any that a calculated saddle before that state turns back. Otherwise it's the collisions times the chance of its likeliest reaction that leaves its central atom there. It has a range where a product can fall back or carry that atom off, or where the whole molecule, if it ignored its neighbours, would fill most sites but leaves within a second, as the further step that uses that state up takes a second or no time. Where r²SCAN+rVV10 has a by-product leave within that second, its calculated exit is the further step, and gives no range. By our own criterion the inhibitor stays where a lone molecule takes the layer's form within 100 s at 100 Pa, and then can't return to the gas within a second. A form that loses an H to a metal, or an acidic one to a bare metallic nitride's N or a metal's adsorbed O (whose hop to the metal is assumed), stays instead unless it's over 0.2 eV uphill in free energy, with that H adsorbed or gone as H₂ at 0.1 Pa, and always where we lack the H's energy. The layer is then taken to be complete, unless heat removes one of its molecules, or takes one over the top of a scission on a metal (other than a β hydrogen's), within a second, which may only thin it, and the precursor then has no rate. Nor has it where a form that wouldn't last crosses such a top, or loses one of two fragments other than H, sooner than it returns to the gas. Otherwise, where no form stays the surface is taken to be clean, though a few molecules may still break there, and where only another form does, whose layer wasn't calculated, the precursor has no rate. A layer is full by our own cut-off on what a further molecule gains, and a missing molecule's site is as it was before the inhibitor came. Further bonds, cross-links and reactions of a molecule's leftover ligands are left out, and only a few sorts of loss were searched. A form that has given off a by-product is assumed not to return, though on a hydroxylated oxide it might, by taking a neighbouring OH's proton.", "the_inhibitor's_fate": {"W(110)": {"note": "These leave out its decomposition, which has no calculated rate.", "r²SCAN+rVV10": ["stays unless it decomposes", "stays unless it decomposes", "stays unless it decomposes"], "rev-vdW-DF2": ["stays unless it decomposes", "stays unless it decomposes", "stays unless it decomposes"], "optB88-vdW": ["stays unless it decomposes", "stays unless it decomposes", "stays unless it decomposes"]}, "SiO₂": {"note": "These leave out its decomposition, which has no calculated rate.", "r²SCAN+rVV10": ["stays", "stays", "doesn't stay"], "rev-vdW-DF2": ["stays", "stays", "doesn't stay"], "optB88-vdW": ["stays", "stays", "stays"], "HSE06-D3(BJ)": ["stays", "stays", "doesn't stay"], "ωB97M-V": ["stays", "stays", "doesn't stay"]}}, "log10_of_the_precursor's_uptake_on_W(110)_over_that_on_SiO₂": {"without the inhibitor": {"r²SCAN+rVV10": [0.0, 0.0, 0.0], "rev-vdW-DF2": [0.0, 0.0, 0.0], "optB88-vdW": [0.0, 0.0, 0.0], "spread": [0.0, 0.0, 0.0]}}, "at_250_C": {"without the inhibitor": "By r²SCAN+rVV10, on W(110) the precursor binds by 4.5 eV and stays, and is assumed to be taken up at every collision, which is an upper limit, as any barrier on its way in is left out. On W(110) its bound state already has a bond far longer than in the gas, and so is partly reacted. On SiO₂ the precursor is taken up by reacting (O–H* + HfCp(NMe₂)₃ → O–Hf(C₅H₅)(NMe₂)₂* + HNMe₂), at about 10^4 s⁻¹. Its calculated uptake is within tenfold on the two by all 3 methods. It's over 1 s⁻¹ on both by all 3 methods."}}, "run_times": {"about": "Measured hours of all the calculations that this pair draws on, most of which other records share. A card is a GPU.", "programs": ["dft", "dft", "PET-MAD-S 1.6.0", "dft-python", "simple-dftd3 1.7"], "r²SCAN+rVV10": {"core_hours": 1563.32, "card_hours": 0.39}, "rev-vdW-DF2": {"core_hours": 156.31}, "optB88-vdW": {"core_hours": 176.83}, "HSE06-D3(BJ)": {"core_hours": 24.07, "card_hours": 0.1}, "ωB97M-V": {"core_hours": 63.11, "card_hours": 0.21}, "searches, and other runs": {"core_hours": 398.39, "card_hours": 0.23}}}